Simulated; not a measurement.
{"formula": "NaCdP", "space_group": "Pnma", "property": "spin–orbit splittings at the band edges", "method": {"name": "r²SCAN with spin–orbit coupling", "program": "our DFT code", "known_error": "In our tests on 11 semiconductors with no atom heavier than tellurium, r²SCAN's split-off energies were typically 5% under the measured ones (in Carrier and Wei, arXiv:cond-mat/0403409), while its gaps are usually too narrow, and its spin splittings have had only one test against measurement (Sakano et al., arXiv:1205.3005)."}, "notes": ["The bands, and so the gap, were made self-consistent with spin–orbit coupling, with no atom moved.", "The crystal has an inversion, which with time reversal keeps every level twofold, so no band's spins are split."], "values": {"r²SCAN_gap_without_the_coupling_eV": 0.65, "r²SCAN_gap_with_the_coupling_eV": 0.65, "valence_top_at": "Γ", "conduction_bottom_at": "Γ", "valence_spin_splitting_meV": 0, "valence_spin_splitting_coefficient_α_eV_Å": 0, "conduction_spin_splitting_meV": 0, "conduction_spin_splitting_coefficient_α_eV_Å": 0}, "structure": {"cell": {"a": 7.385, "b": 4.344, "c": 7.816}, "sites": [["Na", "4c", 0.0175, 0.25, 0.1734], ["Cd", "4c", 0.1535, 0.25, 0.5761], ["P", "4c", 0.2811, 0.25, 0.8919]], "relaxed_in": "r²SCAN", "starting_structure": "a calculated one from the Open Quantum Materials Database"}, "ground_state": {"method": "r²SCAN", "program": "our DFT code", "energy_above_hull_meV_per_atom": 0, "magnetic_order": "none"}, "notes_on_the_results": {"notes": ["Without the coupling, the valence edge at Γ has three levels within 148 meV. With it, the second pair of levels there lies 44 meV lower than the first, and the third 154 meV lower. The closest fit to one threefold level has a split-off energy of 34 meV. That doesn't count as a value, since unrelated levels can fit so small an energy by chance.", "Without the coupling, the conduction edge isn't a threefold level that lies clear of the other bands, so it gets no split-off energy.", "The remaining notes are on the crystal's structure and ground state.", "An estimate puts this formula's other structure higher. It rests on a stored DFT result in ABINIT's r²SCAN, shifted by a fit to the scale of our DFT code's r²SCAN. Only the shift depends on a structure that a learned potential relaxed.", "At its size, the gap in r²SCAN is typically 20 to 40% too narrow, by our tests, and can be under half the real one."]}, "run_times": {"this_property": ["Our DFT code, r²SCAN+SOC single point with band energies (12 atoms, 60 k-points, with a search for the band edges over many further k-points): 14 s on 16 vCPUs (Intel Xeon)."]}}